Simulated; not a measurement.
{"formula": "Co5(TeO3)4Cl2", "space_group": "C2/c", "property": "effective masses", "method": {"name": "r²SCAN+U+rVV10 without spin–orbit coupling or phonons, as the bare bands' conductivity masses, averaged over each edge's carriers at 300 K", "program": "The DFT code and BoltzTraP2 26.3.1"}, "notes": ["The layers lie in the bc plane.", "A carrier's mass is the harmonic mean over directions.", "The distance to the next band is the least at one k-point, among the states within 0.1 eV of the edge.", "Spin–orbit coupling on its heavy atoms can change the masses markedly.", "The moments are held in their order, which a real crystal may have lost at 300 K. Another order, even of nearly the same energy, can halve or double a heavy mass.", "Values are capped at 50 mₑ. A heavier mass is only rough, and the interpolation's noise can make it far too light.", "These masses can depend strongly on the U, and with the same U two codes differed by a quarter in one of our tests. Real carriers in such a crystal may hop as small polarons, which are left out.", "Coordinates of k are in the reciprocal axes of the conventional cell.", "The remaining notes are on the crystal's structure and ground state.", "In our tests on oxides, the gap in r²SCAN with a U missed measured ones by 0.5 eV on average, and was about as often too wide as too narrow.", "r²SCAN+U+rVV10 can choose the wrong magnetic order, or give one to a crystal that really has none."], "caution": "Some of these results are doubtful; see the notes after them.", "values": {"electron_mass_mₑ": 14, "electron_masses_by_direction_mₑ": {"along b": 7.1, "at 9° from [101]": 23, "at 3° from [10−1]": 36}, "electron_mass_within_layers_mₑ": 12, "electron_density_of_states_mass_mₑ": 9.4, "effective_density_of_conduction_states_at_300_K_per_cm3": 7.2e+20, "conduction_bottom_at": "zone-boundary point k = (1, 0, −0.5)", "distance_to_the_next_conduction_band_of_its_spin_eV": 0.0, "hole_mass_mₑ": 12, "hole_masses_by_direction_mₑ": {"along b": 4.9, "at 10° from the normal to the ab plane": 21, "at 10° from a": "over 50"}, "hole_mass_within_layers_mₑ": 8.6, "hole_density_of_states_mass_mₑ": 9.9, "effective_density_of_valence_states_at_300_K_per_cm3": 7.8e+20, "valence_top_at": "Γ", "distance_to_the_next_valence_band_of_its_spin_eV": 0.0}, "structure": {"cell": {"a": 19.379, "b": 5.252, "c": 16.305, "beta": 124.72}, "sites": [["Co", "4e", 0, 0.2317, 0.25], ["Co", "8f", 0.0076, 0.2216, 0.6168], ["Co", "8f", 0.0925, 0.2173, 0.4748], ["Te", "8f", 0.1307, 0.3143, 0.1424], ["Te", "8f", 0.1504, 0.294, 0.8777], ["Cl", "8f", 0.2422, 0.3217, 0.5979], ["O", "8f", 0.0432, 0.1621, 0.1453], ["O", "8f", 0.0658, 0.49, 0.3677], ["O", "8f", 0.0726, 0.3909, 0.5694], ["O", "8f", 0.0795, 0.0162, 0.8563], ["O", "8f", 0.1006, 0.1422, 0.0241], ["O", "8f", 0.1176, 0.3418, 0.7482]], "relaxed_in": "r²SCAN+U+rVV10 (U = 2.3 eV on Co)", "starting_structure": "a calculated one from the Materials Project"}, "ground_state": {"method": "r²SCAN+U+rVV10", "program": "dft", "energy_above_hull_meV_per_atom": 4, "magnetic_order": "antiferromagnetic"}, "notes_on_the_results": {"notes": ["The valence band comes within 0.02 eV of its top at the zone-boundary point k = (1, 0, −0.5) too.", "Holes, whose edge lies at Γ: 4.91 mₑ along b, 21.1 at 10° from the normal to the ab plane and 130 at 10° from a, with a harmonic mean of 11.6. Within the layers the mass runs from 4.91 mₑ along b to 35.8 along c, with a harmonic mean of 8.63. Their band comes within 0.02 eV of that edge at the zone-boundary point k = (1, 0, −0.5), where the gap counts as direct. Their density-of-states mass, with all bands and valleys, is 9.85 mₑ. At the edge's own wavevector, the next band of its spin lies 0.02 eV lower. Among the states within 0.1 eV of the edge, that vertical distance falls to zero.", "HSE06 puts the conduction bottom at Γ, so the electrons' masses may differ from these."], "on_the_method": {"known_error": "We have no test on magnets or on bands as narrow as its electrons' and holes', whose masses depend strongly on the functional and the U, and whose real carriers often hop as small polarons."}}, "run_times": {"this_property": ["r²SCAN+U+rVV10 single point with band energies, 8 runs (46 atoms, 81 k-points, spin-polarised): from 93 s (bands at 7 k-points) to 7.5 min (bands at 159 k-points) on 16 vCPUs (AMD EPYC), summing to 40 min.", "BoltzTraP2, band interpolation and Boltzmann transport (46 atoms, 34 bands, 177 irreducible k-points): 10 s on 4 vCPUs (AMD EPYC).", "Together these used 11 vCPU-hours."]}}